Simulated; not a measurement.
{"formula": "IrV2S6", "space_group": "P-1", "property": "band gap and magnetic moments under pressure", "method": {"name": "r²SCAN+rVV10, from cells of slightly less and more volume with the shape and atoms relaxed, at 0 K", "program": "dft", "known_error": "In our tests of r²SCAN on nine mostly stiff crystals without moments, the gap's dE/d ln V was on average 1.0 eV from the measured one and its dE/dP 7 meV per GPa, though a soft crystal's error per GPa can be many times that, and those tests say nothing of a magnet's slopes."}, "notes": ["Its molecules, chains or layers are only weakly bound to one another, so the modulus, and any slope per GPa, is rough.", "The slopes leave out spin–orbit coupling, which can change them.", "The remaining notes are on the crystal's structure and ground state.", "Without a U, the gap in r²SCAN+rVV10 of a compound with moments on an open d shell can be several times too narrow.", "r²SCAN+rVV10 can choose the wrong magnetic order, or give one to a crystal that really has none."], "values": {"gap_slope_with_pressure_meV_per_GPa": -42.3, "gap_slope_with_log_volume_eV": 1.47, "least_direct_gap_slope_with_log_volume_eV": 1.11, "log_moment_slope_with_log_volume": 0.33, "hydrostatic_bulk_modulus_GPa": 34.8}, "structure": {"cell": {"a": 6.743, "b": 7.71, "c": 7.74, "alpha": 65.91, "beta": 77.1, "gamma": 64.33}, "sites": [["Ir", "2i", 0.2434, 0.0136, 0.4773], ["V", "2i", 0.0782, 0.7005, 0.7991], ["V", "2i", 0.3597, 0.3344, 0.1651], ["S", "2i", 0.032, 0.576, 0.1667], ["S", "2i", 0.1244, 0.7551, 0.4912], ["S", "2i", 0.2377, 0.9055, 0.8162], ["S", "2i", 0.2795, 0.0838, 0.1477], ["S", "2i", 0.3912, 0.2338, 0.489], ["S", "2i", 0.4535, 0.4425, 0.8447]], "relaxed_in": "r²SCAN+rVV10", "starting_structure": "a calculated one from the Alexandria database"}, "ground_state": {"method": "r²SCAN+rVV10", "program": "dft", "energy_above_hull_meV_per_atom": 61, "band_gap_eV": 0.67, "band_gap_with_spin_orbit_eV": 0.67, "magnetic_order": "antiferromagnetic", "kind_of_order_is_decided_in_this_method": false}, "notes_on_the_results": {"notes": ["With 2% less and more volume (steps of 0.02 in ln V), and the shape and atoms relaxed, in the same magnetic order, the pressure changes by +0.78 and −0.61 GPa, which is a bulk modulus of 34.8 GPa. Each 1% of volume changes a by 0.11%, b by 0.50% and c by 0.51%, and the angles too.", "The r²SCAN+rVV10 gap changes by −31 meV when squeezed and by +28 meV when stretched, so dE/d ln V is 1.47 eV and dE/dP is −42.3 meV per GPa.", "The least direct gap changes by −24 meV when squeezed and by +21 meV when stretched, so its dE/d ln V is 1.11 eV and its dE/dP is −31.8 meV per GPa.", "The integral of the spin density's size, which is 0.21 μB per atom, changes by −0.68% when squeezed and by +0.65% when stretched, so d ln m/d ln V is 0.33.", "The remaining notes are on the crystal's structure and ground state.", "The crystal's relaxation began in space group C2/m with 9 atoms in the primitive cell, and didn't keep that symmetry.", "Against the structure on which the magnetic orders were first compared, the lowest one's relaxation shifts atoms by up to 0.41 Å."]}, "run_times": {"this_property": ["r²SCAN+rVV10 relaxation in a fixed cell, 9 runs (36 atoms, 75 k-points, spin-polarised): from 92 s (1 step) to 9.4 min (6 steps) on 16 vCPUs, summing to 57 min.", "r²SCAN+rVV10 single point, 2 runs (18 atoms, spin-polarised): 29 s (120 k-points) and 47 s (150 k-points) on 16 vCPUs (AMD EPYC).", "r²SCAN+rVV10 single point with band energies, 3 runs (18 atoms, spin-polarised): from 37 s to 50 s (both of those: 120 k-points, bands at 37 k-points) on 16 vCPUs (AMD EPYC), summing to 2.1 min.", "Together these used 16 vCPU-hours."]}}